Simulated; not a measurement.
{"formula": "MgNi3B", "space_group": "Pm-3m", "property": "magnetic ground state among collinear orders", "method": {"name": "r²SCAN", "program": "dft", "known_error": "On metals of V to Ni other than oxides and halides in our tests, it told rightly whether a magnet has a net moment or is an antiferromagnet in 82 of 96, made strong magnets' net moments 14% too large on average, and gave moments to 13 of 22 that have no magnetic order. Its competing phases and elements may have used any of our builds. Put on one zero, their energies agreed within 0.13 meV per atom in nine of ten, but about one magnetic run in fifty ended in another state."}, "notes": ["The moments are spins alone, and a site's is that within a sphere whose radius is about 0.4 of its atom's shortest bond.", "Moments that are too large can reverse the polarisation's sign, as they do in iron.", "In our tests r²SCAN made most magnetic metals' net moments too large, a few by over half. A weak moment can be several times too large, and even a large one may not be real."], "caution": "Some of these results are doubtful; see the notes after them.", "structure": {"cell": {"a": 3.826}, "sites": [["Mg", "1a", 0, 0, 0], ["Ni", "3c", 0, 0.5, 0.5], ["B", "1b", 0.5, 0.5, 0.5]], "relaxed_in": "r²SCAN", "starting_structure": "a calculated one from the Materials Project"}, "values": {"magnetic_order": "ferromagnetic", "kind_of_order_is_decided_in_this_method": false, "net_moment_μB_per_formula_unit": 0.55, "magnetisation_T": 0.11, "site_moments_μB": {"Ni": 0.17}, "spin_polarisation_at_fermi_level_percent": -5, "list_of_orders": [{"order": "parallel spins", "energy_meV_per_magnetic_atom": 0}, {"order": "no moments", "energy_meV_per_magnetic_atom": 2.5}]}, "ground_state": {"method": "r²SCAN", "program": "dft", "energy_above_hull_meV_per_atom": 74}, "notes_on_the_results": {"notes": ["By their coarse meshes of k-points, the list's energies can be several meV off.", "The polarisation is averaged over about 0.1 eV, and is negative since it favours the minority spin.", "The magnetic order is undecided, since the lowest states are too close to rank with confidence. One of them has no moments, and the values are for another. DFT often gives a metal weak moments that the real one lacks, so this one's may not be real.", "This is the lowest state found from six collinear starts. The list's distances and energies, per Ni, are from rougher runs with fewer k-points, on the structure relaxed from parallel spins. With the full k-points, and relaxed only where that promised a gain, the best other state lies 2.4 meV per Ni higher."]}}